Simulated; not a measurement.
{"formula": "Ba3Pd2PaO9", "space_group": "P-3m1", "property": "band gap", "method": {"name": "HSE06, without phonons or spin–orbit coupling", "program": "dft", "known_error": "In our tests HSE06 left no gap in two magnets that are measured to have one of about 1 eV or more."}, "notes": ["The calculation keeps the crystal's symmetry, so it could miss a gap that needs orbitals or charges to order, or atoms to pair.", "Spin–orbit coupling, which is left out, can open a gap in a partly filled 4d or 5d shell.", "The remaining notes are on the crystal's structure and ground state.", "Few compounds of Pa have been made, so a missing competing phase is likelier than usual.", "Without a U, r²SCAN can turn an insulating oxide or halide with moments into a metal.", "r²SCAN can give a metal moments that are too large, or that the real one lacks, and can choose the wrong order."], "caution": "The crystal's structure or ground state is in some doubt; see the notes after the results.", "structure": {"cell": {"a": 5.865, "c": 7.319}, "sites": [["Ba", "1a", 0, 0, 0], ["Ba", "2d", "1/3", "2/3", 0.2961], ["Pd", "2d", "1/3", "2/3", 0.8358], ["Pa", "1b", 0, 0, 0.5], ["O", "3e", 0.5, 0, 0], ["O", "6i", 0.1694, 0.8306, 0.6734]], "relaxed_in": "r²SCAN", "starting_structure": "a calculated one from the Alexandria database"}, "values": {"band_gap_eV": 0.0, "sizes_of_the_largest_moments_within_atomic_spheres_μB": {"Pd": 0.38}}, "ground_state": {"method": "r²SCAN", "program": "dft", "energy_above_hull_meV_per_atom": 46, "band_gap_eV": 0.0, "band_gap_with_spin_orbit_eV": 0.0, "magnetic_order": "antiferromagnetic"}, "notes_on_the_results": {"notes": ["The remaining notes are on the crystal's structure and ground state.", "The Pd ions lie on a symmetry axis and, by a rough count from the net moment, may have their d level partly filled, and no run started from a Jahn–Teller distortion that alternates from ion to ion. So r²SCAN could have missed a gap that needs such a distortion, or an order of the orbitals or charges."]}, "run_times": {"this_property": ["HSE06 single point with band energies, 2 runs (30 atoms, 50 k-points, bands at 4 k-points, spin-polarised): 8.5 to 12 min each on 32 vCPUs (Intel Xeon).", "PBEsol+U single point, 7 runs (30 atoms, 9 k-points, spin-polarised): 13 to 39 s each on 4 vCPUs (Intel Xeon), summing to 3.2 min.", "PBEsol+U search for the lowest filling of the orbitals (30 atoms, 9 k-points, spin-polarised, light settings): 86 s on 4 vCPUs (Intel Xeon).", "Together these used 11 vCPU-hours."]}}